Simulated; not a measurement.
{"property": "hyperfine couplings of a paramagnetic defect, as ESR and ENDOR would see them", "host": "wurtzite AlN", "formula": "AlN", "defect": "Mg on a site of Al next to an interstitial H", "symbol": "Mg_Al–H_i", "charge": 1, "spin_S": "1/2", "method": "Every coupling is calculated by DFT, and not measured, in the plane-wave PAW program VASP 6.6.1 (a patched build), with the tensors as in Szász, Hornos, Marsman and Gali (Phys. Rev. B 88, 075202). Each is under its method's name: the screened hybrid HSE06; DD-PBE0, an unscreened hybrid with a share of 1/ε∞ = 0.236 of exact exchange (with ε∞ from r²SCAN in our DFT code); the meta-GGA r²SCAN; or the GGA PBEsol. With less exact exchange a trapped carrier tends to spread further. The cell has 160 sites, on r²SCAN's lattice from our DFT code, with the Γ point alone, a cutoff of 405 eV and the PAW files Al_GW, H, Mg_pv and N. The starting structure and the spin came from an earlier search over sites, shapes and spins, in r²SCAN and HSE06 in our DFT code. HSE06 relaxed it at that spin, aiming at forces under 0.05 eV/Å. Each method was then made self-consistent at that one structure and spin, from HSE06's orbitals. To show the one k-point's error, which is probably smaller in the hybrids, PBEsol was also run on a 2×2×2 Monkhorst–Pack mesh. The contact term includes VASP's perturbative term for the core's polarisation at N, which VASP finds with a GGA's potential in every method. It leaves out the frozen core's polarisation at Al and Mg. The calculation is scalar-relativistic, with no spin–orbit coupling, and so has no g shift and no orbital term. It has no vibrations either. Nuclear spins, moments and abundances are from EasySpin's table, after Stone (IAEA INDC(NDS)-0658 and 0650).", "lab_check": "For nuclei other than transition-metal guests' own, the method passed its check against 73 measured couplings of 45 centres: HSE06's median error in a coupling's size was 7%, with 65 within 30%. DD-PBE0's was 7%, r²SCAN's 10% and PBEsol's 19%. HSE06's median error in 16 measured quadrupole couplings' sizes was 8%, and 58 of 71 centres had the point group of their source's model. Signs weren't checked, and many of the measured values were read from abstracts or from others' tables. Another 8 measured centres have no finished calculation.", "known_error": "In tests in HSE06 on a few centres, the largest coupling of the atom with the most spin changed by up to 7% in a cell twice as large (5 centres, in SiC, AlN, Si₃N₄ and HfO₂), by up to 3% with a higher cutoff and finer grids (9 centres), and by under 1% when relaxed further (10). In the first two of those tests, weaker couplings changed by up to 11% and 6%. All of those were at the Γ point. For five more centres in smaller cells of InGaZnO₄, In₂O₃ and ZnO, three of them at a mean-value point, the higher cutoff and finer grids changed none by over 4%. In narrower gaps the spin reaches further, and the errors are larger: for Se⁺ in Si, in PBEsol, 512 sites on a mesh changed the nearest Si's coupling by about 20%, and a weaker one by over a factor of two. Each PAW file was tested on a few small radicals or free ions, against all-electron X2C in PySCF in the same functional, with the coupling's operator by our own code. Each isotope below has VASP's error in a for the worst test with s-like spin, and for the worst with pure p or d spin, whose a comes from polarisation alone, where there was such a test. Those errors are percentages of the all-electron HSE06 value, and a positive one lies on the side away from zero. With p or d spin, much of r²SCAN's and PBEsol's difference from HSE06 in a is this error in the core's treatment, so b and the atoms' spins compare the functionals more fairly. The field gradients weren't tested in that way. Quadrupole couplings of B, Zn, Ga, Ge and In may be somewhat off. Searching 61 defects again, with three times the random moves, found a lower state at 7 of their 183 stable charges (4%).", "definitions": "Couplings are for H = S·A·I, with the state's whole spin S, and include the sign of the isotope's magnetic moment. The isotropic part a is the contact term. The axial part b is half of the dipolar principal value of largest size, so an axial tensor has a + 2b along its axis and a − b across it. At g = 2, 28.0 MHz splits a line by 1 mT. Vzz is the electric field gradient's principal value of largest size, and η is |Vxx − Vyy|/|Vzz|. In the methods other than HSE06, b and Vzz are from the principal values whose axes lie nearest to HSE06's. An atom's spin is the net spin, in electrons, of all the space that is nearer to it than to any other atom, so a vacancy's is shared among its neighbours. The parts by angular momentum are those within its PAW sphere, which misses much of a diffuse orbital and can take in some of a neighbour's. Places are in Å from the defect's middle. They and the axes are in the Cartesian frame of the primitive cell below. A small v is a vacancy.", "notes": ["The quadrupole coupling of Al may be somewhat too small, through its PAW file."], "structure_in_HSE06": {"in_words": "One Mg lies on a 4-fold site of Al, with 4 N at 1.98 to 2.23 Å. One H lies between the sites, with 1 N at 1.03 Å. Those two atoms are 3.10 Å apart.", "atoms_as_element_x_y_z_spin": ["Mg 1.29 0.75 0.41 0.02", "H -1.29 -0.75 -0.41 0.00", "N -0.44 -0.25 -0.12 0.00", "N 2.98 -0.20 -0.04 0.06", "N 1.32 2.68 -0.04 0.06", "Al -1.86 0.86 0.62 0.00", "Al -0.19 -2.05 0.61 0.00", "Al -0.21 -0.12 -2.08 0.00", "N -3.32 -0.12 -0.03 0.00", "N -1.77 -2.82 -0.03 0.00", "N 1.33 0.77 2.65 0.63", "Al -3.34 -1.93 0.58 0.00", "Al -3.34 -0.12 -1.94 0.00", "Al -1.77 -2.83 -1.94 0.00"]}, "spin_on_all_atoms_by_element": {"HSE06": {"Al": -0.01, "H": 0.0, "Mg": 0.02, "N": 0.98}, "DD-PBE0": {"Al": -0.01, "H": 0.0, "Mg": 0.02, "N": 0.98}, "r²SCAN": {"Al": -0.01, "H": 0.0, "Mg": 0.02, "N": 0.99}, "PBEsol": {"Al": 0.02, "H": 0.0, "Mg": 0.02, "N": 0.96}, "PBEsol on the mesh": {"Al": 0.02, "H": 0.0, "Mg": 0.02, "N": 0.96}}, "isotopes": {"²⁵Mg": {"I": "5/2", "γ/2π_MHz/T": -2.608, "Q_barn": 0.199, "natural_abundance_percent": 10.0, "tests_on_radicals": {"with s-like spin": {"all_electron_a_in_HSE06_MHz": -177, "VASP's_error_percent": {"HSE06": 0, "r²SCAN": -6, "PBEsol": 0}}, "VASP's_error_in_b_in_HSE06_percent": 1}}, "¹H": {"I": "1/2", "γ/2π_MHz/T": 42.577, "natural_abundance_percent": 99.9885, "tests_on_radicals": {"with s-like spin": {"all_electron_a_in_HSE06_MHz": 1440, "VASP's_error_percent": {"HSE06": 0, "r²SCAN": 1, "PBEsol": 0}}}}, "¹⁴N": {"I": "1", "γ/2π_MHz/T": 3.078, "Q_barn": 0.02044, "natural_abundance_percent": 99.632, "tests_on_radicals": {"with s-like spin": {"all_electron_a_in_HSE06_MHz": 127, "VASP's_error_percent": {"HSE06": 2, "r²SCAN": 13, "PBEsol": 5}}, "with pure p spin": {"all_electron_a_in_HSE06_MHz": 26.2, "VASP's_error_percent": {"HSE06": 6, "r²SCAN": 67, "PBEsol": 22}}, "VASP's_error_in_b_in_HSE06_percent": 3}}, "²⁷Al": {"I": "5/2", "γ/2π_MHz/T": 11.103, "Q_barn": 0.1466, "natural_abundance_percent": 100.0, "tests_on_radicals": {"with s-like spin": {"all_electron_a_in_HSE06_MHz": 640, "VASP's_error_percent": {"HSE06": -1, "r²SCAN": -5, "PBEsol": 0}}, "with pure p spin": {"all_electron_a_in_HSE06_MHz": -118, "VASP's_error_percent": {"HSE06": 4, "r²SCAN": 11, "PBEsol": -4}}, "VASP's_error_in_b_in_HSE06_percent": 0}}}, "about_the_shells": "No symmetry was imposed on the runs. The approximate point group has those of the crystal's operations that keep the nearby atoms within 0.07 Å (0.2 Å in a flexible network, if its bonds match), and the main spins and their couplings within 15%, in HSE06 or on a mesh if one was run. Spins and tensors are averaged over it, since the supercell and its k-point often have less symmetry than the defect. Where they split like nuclei by more than that, the group found is too low. A shell is the nuclei of one element that lie about as far from the defect's middle and whose principal values match within about 5% of the largest, by symmetry or by chance. Its values are their mean, and its place, neighbours and axis are those of one of them. Only the defect's own atoms, those with the most spin and the most strongly coupled are given, and none that lies nearly as close to the defect's image in the next cell. The values are for one frozen structure, whose spin can be gathered on fewer atoms than ESR finds. A real centre that hops or tunnels between like distortions shows their average, and one on another of the host's sites may differ.", "approximate_point_group": "Cs", "shells": [{"nucleus": "²⁵Mg", "count": 1, "role": "the defect's own", "place_Å": "1.29 0.75 0.41", "from_the_nearest_atom_with_the_most_spin_Å": 2.23, "neighbours": "4 N at 1.98 to 2.23 Å", "spin_on_each_atom": {"HSE06": 0.023, "DD-PBE0": 0.023, "r²SCAN": 0.019, "PBEsol": 0.017, "PBEsol on the mesh": 0.019}, "spin_in_its_sphere_in_HSE06": {"s": -0.004, "p": 0.007, "d": 0.005}, "isotropic_a_MHz": {"HSE06": 10.6, "DD-PBE0": 10.6, "r²SCAN": 7.59, "PBEsol": 4.38, "PBEsol on the mesh": 4.97}, "axial_b_MHz": {"HSE06": -1.86, "DD-PBE0": -1.85, "r²SCAN": -1.5, "PBEsol": -1.11, "PBEsol on the mesh": -1.26}, "principal_values_in_HSE06_MHz": [12.6, 12.4, 6.9], "axis_of_b_in_HSE06": "-0.23 -0.14 0.96", "quadrupole_coupling_eQVzz/h_MHz": {"HSE06": -17.2, "DD-PBE0": -17.1, "r²SCAN": -16.0, "PBEsol": -14.0, "PBEsol on the mesh": -14.3}, "η_in_HSE06": 0.96}, {"nucleus": "¹H", "count": 1, "role": "the defect's own", "place_Å": "-1.29 -0.75 -0.41", "from_the_nearest_atom_with_the_most_spin_Å": 4.31, "neighbours": "1 N at 1.03 Å", "spin_on_each_atom": {"HSE06": 0.0, "DD-PBE0": 0.0, "r²SCAN": 0.0, "PBEsol": 0.0, "PBEsol on the mesh": 0.0}, "isotropic_a_MHz": {"HSE06": -0.38, "DD-PBE0": -0.4, "r²SCAN": -0.65, "PBEsol": -0.43, "PBEsol on the mesh": -0.48}, "axial_b_MHz": {"HSE06": 0.82, "DD-PBE0": 0.81, "r²SCAN": 0.71, "PBEsol": 0.61, "PBEsol on the mesh": 0.61}, "principal_values_in_HSE06_MHz": [-1.39, 1.25, -1.0], "axis_of_b_in_HSE06": "0.70 0.41 0.59"}, {"nucleus": "¹⁴N", "count": 1, "role": "the one with the most spin in HSE06", "place_Å": "1.33 0.77 2.65", "neighbours": "3 Al at 1.91 Å and 1 Mg at 2.23 Å", "spin_on_each_atom": {"HSE06": 0.631, "DD-PBE0": 0.627, "r²SCAN": 0.488, "PBEsol": 0.351, "PBEsol on the mesh": 0.391}, "spin_in_its_sphere_in_HSE06": {"s": 0.014, "p": 0.415}, "isotropic_a_MHz": {"HSE06": 15.6, "DD-PBE0": 14.9, "r²SCAN": 26.5, "PBEsol": 7.29, "PBEsol on the mesh": 8.62}, "core's_part_of_a_in_HSE06_MHz": -29.7, "axial_b_MHz": {"HSE06": 29.8, "DD-PBE0": 29.7, "r²SCAN": 23.6, "PBEsol": 16.3, "PBEsol on the mesh": 18.2}, "principal_values_in_HSE06_MHz": [75.3, -14.3, -14.2], "axis_of_b_in_HSE06": "-0.06 -0.04 1.00", "quadrupole_coupling_eQVzz/h_MHz": {"HSE06": 5.09, "DD-PBE0": 5.06, "r²SCAN": 3.83, "PBEsol": 2.62, "PBEsol on the mesh": 2.96}, "η_in_HSE06": 0.02}, {"nucleus": "²⁷Al", "count": 1, "place_Å": "-0.28 -0.16 3.09", "from_the_nearest_atom_with_the_most_spin_Å": 1.91, "neighbours": "4 N at 1.87 to 1.91 Å", "spin_on_each_atom": {"HSE06": -0.001, "DD-PBE0": -0.001, "r²SCAN": -0.001, "PBEsol": 0.003, "PBEsol on the mesh": 0.003}, "spin_in_its_sphere_in_HSE06": {"s": -0.003, "p": -0.003, "d": 0.005}, "isotropic_a_MHz": {"HSE06": -27.7, "DD-PBE0": -27.5, "r²SCAN": -22.3, "PBEsol": -14.3, "PBEsol on the mesh": -15.7}, "axial_b_MHz": {"HSE06": 1.71, "DD-PBE0": 1.71, "r²SCAN": 1.21, "PBEsol": 0.96, "PBEsol on the mesh": 1.1}, "principal_values_in_HSE06_MHz": [-30.0, -28.8, -24.3], "axis_of_b_in_HSE06": "0.82 0.47 -0.32", "quadrupole_coupling_eQVzz/h_MHz": {"HSE06": 5.1, "DD-PBE0": 5.09, "r²SCAN": 4.05, "PBEsol": 3.39, "PBEsol on the mesh": 3.62}, "η_in_HSE06": 0.14}, {"nucleus": "²⁷Al", "count": 2, "place_Å": "2.95 -0.16 3.06", "from_the_nearest_atom_with_the_most_spin_Å": 1.91, "neighbours": "4 N at 1.87 to 1.91 Å", "spin_on_each_atom": {"HSE06": -0.005, "DD-PBE0": -0.005, "r²SCAN": -0.004, "PBEsol": -0.001, "PBEsol on the mesh": -0.001}, "spin_in_its_sphere_in_HSE06": {"s": -0.003, "p": -0.005, "d": 0.003}, "isotropic_a_MHz": {"HSE06": -25.1, "DD-PBE0": -24.9, "r²SCAN": -20.8, "PBEsol": -14.2, "PBEsol on the mesh": -15.3}, "axial_b_MHz": {"HSE06": 0.9, "DD-PBE0": 0.9, "r²SCAN": 0.54, "PBEsol": 0.38, "PBEsol on the mesh": 0.47}, "principal_values_in_HSE06_MHz": [-26.5, -25.6, -23.3], "axis_of_b_in_HSE06": "0.83 -0.46 0.31", "quadrupole_coupling_eQVzz/h_MHz": {"HSE06": 5.54, "DD-PBE0": 5.53, "r²SCAN": 4.75, "PBEsol": 4.32, "PBEsol on the mesh": 4.46}, "η_in_HSE06": 0.5}, {"nucleus": "¹⁴N", "count": 1, "place_Å": "-0.22 -0.13 4.97", "from_the_nearest_atom_with_the_most_spin_Å": 2.93, "neighbours": "4 Al at 1.88 to 1.90 Å", "spin_on_each_atom": {"HSE06": 0.063, "DD-PBE0": 0.064, "r²SCAN": 0.063, "PBEsol": 0.057, "PBEsol on the mesh": 0.061}, "spin_in_its_sphere_in_HSE06": {"s": 0.002, "p": 0.047}, "isotropic_a_MHz": {"HSE06": 2.48, "DD-PBE0": 2.39, "r²SCAN": 3.54, "PBEsol": 1.28, "PBEsol on the mesh": 1.21}, "core's_part_of_a_in_HSE06_MHz": -3.45, "axial_b_MHz": {"HSE06": 3.55, "DD-PBE0": 3.57, "r²SCAN": 3.51, "PBEsol": 2.97, "PBEsol on the mesh": 3.18}, "principal_values_in_HSE06_MHz": [9.59, -1.09, -1.06], "axis_of_b_in_HSE06": "-0.46 -0.27 0.85", "quadrupole_coupling_eQVzz/h_MHz": {"HSE06": 0.46, "DD-PBE0": 0.46, "r²SCAN": 0.4, "PBEsol": 0.32, "PBEsol on the mesh": 0.34}, "η_in_HSE06": 0.04}, {"nucleus": "¹⁴N", "count": 2, "place_Å": "2.98 -0.20 -0.04", "from_the_nearest_atom_with_the_most_spin_Å": 3.29, "neighbours": "3 Al at 1.85 to 1.88 Å and 1 Mg at 1.98 Å", "spin_on_each_atom": {"HSE06": 0.06, "DD-PBE0": 0.061, "r²SCAN": 0.07, "PBEsol": 0.066, "PBEsol on the mesh": 0.074}, "spin_in_its_sphere_in_HSE06": {"s": 0.002, "p": 0.043}, "isotropic_a_MHz": {"HSE06": 2.52, "DD-PBE0": 2.44, "r²SCAN": 3.87, "PBEsol": 1.44, "PBEsol on the mesh": 1.7}, "core's_part_of_a_in_HSE06_MHz": -3.15, "axial_b_MHz": {"HSE06": 3.22, "DD-PBE0": 3.24, "r²SCAN": 3.65, "PBEsol": 3.28, "PBEsol on the mesh": 3.6}, "principal_values_in_HSE06_MHz": [8.95, -0.7, -0.69], "axis_of_b_in_HSE06": "-0.64 0.30 0.71", "quadrupole_coupling_eQVzz/h_MHz": {"HSE06": 0.51, "DD-PBE0": 0.52, "r²SCAN": 0.56, "PBEsol": 0.54, "PBEsol on the mesh": 0.56}, "η_in_HSE06": 0.77}, {"nucleus": "²⁷Al", "count": 1, "caution": "Some of these results are doubtful; see the notes after them.", "place_Å": "1.34 0.77 5.55", "from_the_nearest_atom_with_the_most_spin_Å": 2.9, "neighbours": "4 N at 1.89 Å", "spin_on_each_atom": {"HSE06": -0.004, "DD-PBE0": -0.004, "r²SCAN": -0.004, "PBEsol": -0.002, "PBEsol on the mesh": -0.002}, "spin_in_its_sphere_in_HSE06": {"s": 0.001, "p": -0.001, "d": -0.001}, "isotropic_a_MHz": {"HSE06": 7.93, "DD-PBE0": 7.98, "r²SCAN": 4.67, "PBEsol": 2.32, "PBEsol on the mesh": 4.84}, "axial_b_MHz": {"HSE06": 0.44, "DD-PBE0": 0.45, "r²SCAN": 0.36, "PBEsol": 0.28, "PBEsol on the mesh": 0.33}, "principal_values_in_HSE06_MHz": [8.81, 7.5, 7.46], "axis_of_b_in_HSE06": "0.05 0.03 1.00", "quadrupole_coupling_eQVzz/h_MHz": {"HSE06": 0.99, "DD-PBE0": 1.0, "r²SCAN": 1.19, "PBEsol": 1.34, "PBEsol on the mesh": 1.23}, "η_in_HSE06": 0.42, "notes_on_the_results": {"caution": ["Between the one k-point and the mesh, PBEsol differs by over a third in this shell's largest hyperfine coupling, so every method is rough there."]}}], "agreement_between_methods": {"about": "Each is against HSE06. The overlap is 1 − Σ|s − s′|/Σ(|s| + |s′|) over all atoms, and is 1 where their spins are the same. The counts and the mean are over the shells above that have a principal value of 5 MHz or more in HSE06, and the mean is of the changes' sizes, in the principal value whose axis lies nearest to that of HSE06's largest. DD-PBE0 has nearly HSE06's share of exact exchange in this host, so their agreement is little test.", "DD-PBE0": {"overlap_of_the_atoms'_spins": 1.0, "shells_with_the_same_sign_of_a": "7 of 7", "same_strongest_shell": true, "mean_change_in_the_largest_principal_value_percent": 1}, "r²SCAN": {"overlap_of_the_atoms'_spins": 0.86, "shells_with_the_same_sign_of_a": "7 of 7", "same_strongest_shell": true, "mean_change_in_the_largest_principal_value_percent": 20}, "PBEsol": {"overlap_of_the_atoms'_spins": 0.71, "shells_with_the_same_sign_of_a": "7 of 7", "same_strongest_shell": true, "mean_change_in_the_largest_principal_value_percent": 43}}, "host_crystal": {"space_group": "P6_3mc", "primitive_cell_Å": ["3.1071 0.0000 0.0000", "-1.5536 2.6908 0.0000", "0.0000 0.0000 4.9789"], "supercell_matrix": [[-4, 0, 0], [1, -2, 2], [2, 5, 0]], "nearest_image_Å": 12.4}, "run_times": ["a rough start in PBEsol or PBEsol+U, an HSE06 relaxation, and the couplings in HSE06 and then in the three other methods, and in PBEsol on a mesh, in VASP (161 atoms): 3,669 s on 16 vCPUs (AMD EPYC)."]}